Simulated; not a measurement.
{"formula": "ZrV2Al4", "space_group": "I4/mmm", "property": "Bader charges", "method": {"name": "r²SCAN, with Bader's analysis of the density", "program": "our DFT code", "known_error": "In our tests on over 100 crystals, our DFT code's and VASP's mean charges of an element differed by 0.01 e in the median, and by about 0.3 e at most, in perchlorates, where our DFT code's match a calculation with all the electrons."}, "notes": ["A Bader charge is not an oxidation state: in a salt it's usually smaller, and in an alloy it also counts how the atoms share the space.", "Our own script averages the atoms' charges, and gives any maximum of the density on a bond between two like atoms of a non-metal or metalloid to those atoms.", "Electrons between the atoms, as in an electride, count as an atom's unless the density has a maximum there."], "caution": "The crystal's structure or ground state is in some doubt; see the notes after the results.", "values": {"mean_charges_e": {"Zr": 1.22, "V": 0.31, "Al": -0.46}, "mean_basin_volumes_Å3": {"Zr": 16.2, "V": 13.7, "Al": 17.2}}, "structure": {"cell": {"a": 6.582, "c": 5.178}, "sites": [["Zr", "2a", 0, 0, 0], ["V", "4d", 0, 0.5, 0.25], ["Al", "8h", 0.3028, 0.3028, 0]], "relaxed_in": "r²SCAN", "starting_structure": "a calculated one, made by putting other elements into a structure from the Materials Project or the Crystallography Open Database and relaxing it with the learned potential PET-OMat"}, "ground_state": {"method": "r²SCAN", "program": "our DFT code", "energy_above_hull_meV_per_atom": 0, "magnetic_order": "antiferromagnetic"}, "notes_on_the_results": {"notes": ["The remaining notes are on the crystal's structure and ground state.", "Only some starts reach its moments, and DFT often gives such a metal moments that the real one lacks, so this one's may not be real."]}, "run_times": {"this_property": ["Our DFT code, r²SCAN single point with Bader charges (14 atoms, 384 k-points, spin-polarised): 19 s on 16 vCPUs (AMD EPYC)."]}}